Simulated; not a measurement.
{"property": "formation energy and charge levels of a defect in a 2D semiconductor or insulator", "host": "monolayer WSi₂N₄ (MoSi₂N₄ type (α₁))", "formula": "WSi2N4", "defect": "an adatom of N", "symbol": "N_ad", "series": ["Adatoms on monolayer WSi₂N₄, with what is put in changing", "Monolayers with N as an adatom, with the host changing"], "method": "Plane-wave PAW DFT in our DFT code, on a free-standing monolayer that repeats only in its plane, with no symmetry and no vibrations. r²SCAN+rVV10 made 114 rough relaxations in a cell of 112 sites at one k-point, from different sites, remade bonds, random moves and net spins, and from the lowest neutral shapes among 120 relaxations in the learned potential PET-MAD and in another. r²SCAN+rVV10 relaxed the lowest few at each charge in the main cell of 252 sites at Γ, and HSE06, which has no dispersion here, relaxed the lowest few of those, and each charge's shape at the next. r²SCAN+rVV10 also tried HSE06's lowest. rev-vdW-DF2 relaxed only r²SCAN+rVV10's lowest, or failing that HSE06's. Each of these three functionals has its own lattice, which is held. Forces were brought under 0.025 eV/Å. The charges from −2 to +2 were tried. The screened hybrid is a single point on HSE06's structure. It is r²SCAN with a share of exact exchange that follows the sheet's calculated screening, from 11% at short range to 100% at long range. Spin–orbit coupling is only in the values that name it, which are single points with any moment along the normal. Each listed charge's lowest state in the main cell was tested by our DFT code's search for lower electronic states. A charged cell is corrected to a lone defect by our own form of the dielectric-slab correction (after Komsa and others, Phys. Rev. X 4, 031044), with r²SCAN+rVV10's static polarisabilities and the far atoms' potentials.", "lab_check_and_known_error": "This kind missed its lab check for levels, sites and ionisation energies, and passed it for the type of doping. The levels were measured by tunnelling in Mo and W dichalcogenides on substrates, while these sheets are free, and are themselves uncertain by 0.1 to 0.35 eV. With spin–orbit shifts added, HSE06's one-electron levels missed 21 measured depths by 0.30 eV on average (14% of the gap, against a mark of 10%), mostly by being shallower, and ordered 87% of clearly different pairs rightly. Its charge transition levels missed 12 by 0.29 eV (15%), the screened hybrid's by 0.27 (14%), and both ordered only 55% rightly. HSE06 had the measured type of doping in 24 of 26 cases, and the site, shape or spin in 10 of 14, some of them measured on thicker crystals, and two hosts' ionisation energies missed by 3% on average. Before doubtful measurements were set aside those were 25 of 29, 10 of 15 and, for three hosts, 6%. No formation energy was checked against a measurement. In r²SCAN+rVV10, and mostly in Mo and W dichalcogenides, a cell about twice as large moved formation energies and levels by 0.02 eV on average (under 1% of the mean energy or gap), though a shallow carrier's can move by 0.2. In that functional VASP repeated 49 formation energies to 0.02 eV on average (0.7% of their mean size), and 99 levels to under 0.01 eV (0.3% of the gap). In 59 cases from across this kind, a search with three times the starts found an HSE06 state that was over 0.1 eV lower (4% of a typical gap) at 10 of 195 charges, by up to 0.85 eV, though at none in a Mo or W dichalcogenide.", "definitions": "A defect counts as named while its guests stay near their sites and no other atom leaves its own by most of a bond. Other defects of the same atoms, such as swaps, weren't searched in full. Charge transition levels are thermodynamic, between the lowest shapes and spins found at each charge, and include the weakly screened energy of charging a sheet in vacuum. Of the band gaps, only the screened hybrid's and G₀W₀'s have that energy too, so a level just beyond another method's edge (a negative depth) can be inside a free sheet's gap. The screened hybrid's depths can be a few tenths of an eV too large, as its gap is mostly wider than G₀W₀'s and lacks spin–orbit coupling. A substrate or a dielectric would narrow the gap, and make donors and acceptors shallower. A carrier spreads over the cell if its mean weight on the outer half of the atoms is over 60% of that on all. A charge that is only such a carrier isn't counted, and a method that doesn't hold a charge has no value for its levels. A defect that is positive at mid-gap acts as a donor, and one that is negative as an acceptor, while a neutral one may still be a deep trap. There two charges are given where a level lies within 0.1 eV, and a neutral defect's spread carrier counts as given up. The screening length is 2π times the in-plane polarisability. One-electron levels are Kohn–Sham eigenvalues above that method's valence band, aligned by the far atoms with no charge correction. They're among the ten bands on either side of the last filled one, less those that spread over the cell. Without spin or spin–orbit coupling each holds two electrons. HSE06's solid reservoirs have r²SCAN+rVV10's cells, which are scaled to its own minimum unless they hold layers, chains or molecules. In a limit that is rich in one of the host's elements, the monolayer sets the other's, and no further compound is considered. A method in which the monolayer is unstable against its elements has no such limits. Heights count from the bent sheet, and nearest atoms are in Å from the defect's middle, with z along the normal. Moments are Hirshfeld's. A small v is a vacancy.", "notes": ["N_ad(-2) fits the model of its charge poorly, so its correction is less sure.", "At the charge +2, HSE06 didn't hold a further hole at the defect.", "In the screened hybrid the charge -2 is stable over less than 0.15 eV, which is within the method's error."], "host_values": {"lattice_constants_Å": {"HSE06": [2.889], "r²SCAN+rVV10": [2.892], "rev-vdW-DF2": [2.907]}, "bonds_in_HSE06_Å": {"Si–N": [1.73, 1.74], "W–N": [2.08]}, "band_gap_eV": {"HSE06": 2.64, "screened hybrid": 3.26, "r²SCAN+rVV10": 2.24, "rev-vdW-DF2": 2.08, "r²SCAN+rVV10 with spin–orbit coupling": 2.23, "G₀W₀ from r²SCAN, on HSE06's structure": 3.07}, "valence_band_from_the_vacuum_eV": {"HSE06": -5.48, "screened hybrid": -5.79, "r²SCAN+rVV10": -5.22, "rev-vdW-DF2": -5.35, "r²SCAN+rVV10 with spin–orbit coupling": -5.22}, "static_screening_length_in_r²SCAN+rVV10_Å": 46.8, "formation_energy_eV_per_formula_unit": {"HSE06": -7.08, "r²SCAN+rVV10": -7.95, "rev-vdW-DF2": -7.24}}, "formation_energy_when_neutral_eV": {"from N₂ gas": {"HSE06": 4.89, "r²SCAN+rVV10": 4.68, "rev-vdW-DF2": 4.69}}, "energy_released_as_the_free_neutral_atom_joins_the_sheet_eV": {"HSE06": 0.01, "r²SCAN+rVV10": 0.12, "rev-vdW-DF2": 0.47}, "charge_with_the_Fermi_level_at_mid_gap": {"HSE06": "-1", "screened hybrid": "-1", "r²SCAN+rVV10": "-1", "rev-vdW-DF2": "-1"}, "charges_stable_within_the_gap": {"HSE06": [0, -1], "screened hybrid": [1, 0, -1, -2]}, "charge_transition_levels": [{"transition": "(+1/0)", "from_the_vacuum_eV": {"HSE06": -5.64, "screened hybrid": -5.63, "r²SCAN+rVV10": -5.68, "rev-vdW-DF2": -5.93, "r²SCAN+rVV10 with spin–orbit coupling": -5.68}, "above_the_valence_band_eV": {"HSE06": -0.16, "screened hybrid": 0.16, "r²SCAN+rVV10": -0.46, "rev-vdW-DF2": -0.58, "r²SCAN+rVV10 with spin–orbit coupling": -0.46}, "below_the_conduction_band_eV": {"HSE06": 2.8, "screened hybrid": 3.1, "r²SCAN+rVV10": 2.7, "rev-vdW-DF2": 2.66, "r²SCAN+rVV10 with spin–orbit coupling": 2.69}}, {"transition": "(0/-1)", "from_the_vacuum_eV": {"HSE06": -4.49, "screened hybrid": -4.57, "r²SCAN+rVV10": -4.54, "rev-vdW-DF2": -4.56, "r²SCAN+rVV10 with spin–orbit coupling": -4.54}, "above_the_valence_band_eV": {"HSE06": 0.99, "screened hybrid": 1.22, "r²SCAN+rVV10": 0.68, "rev-vdW-DF2": 0.78, "r²SCAN+rVV10 with spin–orbit coupling": 0.67}, "below_the_conduction_band_eV": {"HSE06": 1.64, "screened hybrid": 2.04, "r²SCAN+rVV10": 1.57, "rev-vdW-DF2": 1.29, "r²SCAN+rVV10 with spin–orbit coupling": 1.55}}, {"transition": "(-1/-2)", "from_the_vacuum_eV": {"HSE06": -2.64, "screened hybrid": -2.65, "r²SCAN+rVV10": -2.75, "rev-vdW-DF2": -3.1, "r²SCAN+rVV10 with spin–orbit coupling": -2.76}, "above_the_valence_band_eV": {"HSE06": 2.84, "screened hybrid": 3.15, "r²SCAN+rVV10": 2.46, "rev-vdW-DF2": 2.25, "r²SCAN+rVV10 with spin–orbit coupling": 2.46}, "below_the_conduction_band_eV": {"HSE06": -0.2, "screened hybrid": 0.11, "r²SCAN+rVV10": -0.22, "rev-vdW-DF2": -0.17, "r²SCAN+rVV10 with spin–orbit coupling": -0.23}}], "agreement_of_the_methods": "HSE06, r²SCAN+rVV10 and rev-vdW-DF2 agree on the sign of the formation energy from the elements, and span 0.21 eV, or 4% of the largest. HSE06, screened hybrid, r²SCAN+rVV10 and rev-vdW-DF2 agree on its charge at mid-gap. From the vacuum, the 4 functionals' (+1/0) levels span 0.30 eV, or 11% of HSE06's gap. From the vacuum, the 4 functionals' (0/-1) levels span 0.08 eV, or 3% of HSE06's gap. From the vacuum, the 4 functionals' (-1/-2) levels span 0.46 eV, or 17% of HSE06's gap.", "states": [{"charge": 1, "method": "HSE06", "net_spin_μB": 2, "structure": "One N lies 1.48 Å beyond the sheet's outer plane of atoms, in line with a site of N along the normal, with 1 N at 1.38 Å.", "largest_moments_μB": ["N 1.57", "N 0.19", "Si 0.05", "Si 0.05", "Si 0.05"], "Bader_charges_e": ["N +0.02"], "one_electron_levels_in_the_gap_eV": {"HSE06": ["1.30 (×2): down, empty, 89% on N, 10% on Si"], "r²SCAN+rVV10 with spin–orbit coupling": ["0.53 (×2): empty"]}, "charge_correction_eV": 1.11, "nearest_atoms": ["N 0.00 0.00 4.94", "N 0.00 0.00 3.57", "Si -1.54 0.88 2.93", "Si 1.54 0.88 2.93", "Si 0.00 -1.78 2.93"]}, {"charge": 0, "method": "HSE06", "net_spin_μB": 1, "structure": "One N lies 1.21 Å beyond the sheet's outer plane of atoms, with 1 N at 1.49 Å and 1 Si at 1.83 Å.", "largest_moments_μB": ["N 0.79", "N 0.06"], "Bader_charges_e": ["N -0.62"], "one_electron_levels_in_the_gap_eV": {"HSE06": ["1.99: down, empty, 89% on N, 9% on Si"], "r²SCAN+rVV10 with spin–orbit coupling": ["1.24: empty"]}, "nearest_atoms": ["N 0.00 0.00 4.69", "N 0.00 0.80 3.43", "Si 0.00 -1.02 3.17", "N 1.50 -1.86 3.47", "N -1.50 -1.86 3.47", "Si 1.50 1.59 2.95", "Si -1.51 1.59 2.95", "N 2.89 0.70 3.47", "N -2.89 0.70 3.47"], "next_states_found": [{"higher_by_eV": {"HSE06": 0.29}, "net_spin_μB": 3, "structure": "One Si lies 1.03 Å outwards from a site of Si, with 4 N at 1.75 (×3) and 1.78 Å. From it, that site's other neighbours are 1 N at 2.87 Å. One N lies 2.32 Å beyond the sheet's outer plane of atoms, in line with a site of Si along the normal, with 1 Si at 1.78 Å."}, {"higher_by_eV": {"HSE06": 0.64}, "net_spin_μB": 1, "structure": "One N lies 0.41 Å outwards and 0.74 Å sideways from a site of N, with 1 N at 1.44 Å and 2 Si at 1.64 and 1.78 Å. From it, that site's other neighbours are 1 Si at 2.72 Å. One N lies 0.42 Å outwards and 0.74 Å sideways from a site of N, with 1 N at 1.44 Å and 2 Si at 1.64 and 1.78 Å."}]}, {"charge": -1, "method": "HSE06", "net_spin_μB": 2, "structure": "One Si lies 0.96 Å outwards from a site of Si, with 4 N at 1.75 (×3) and 1.79 Å. From it, that site's other neighbours are 1 N at 2.75 Å. One N lies 2.26 Å beyond the sheet's outer plane of atoms, in line with a site of Si along the normal, with 1 Si at 1.79 Å.", "largest_moments_μB": ["N 1.73", "Si 0.13"], "Bader_charges_e": ["Si +3.15", "N -0.83"], "one_electron_levels_in_the_gap_eV": {"HSE06": ["0.24: up, filled, 52% on W, 42% on N, 7% on Si", "0.24: down, filled, 52% on W, 42% on N, 7% on Si", "2.08 (×2): down, empty, 91% on N, 8% on Si"], "r²SCAN+rVV10 with spin–orbit coupling": ["0.25 (×2): filled", "1.30 (×2): empty"]}, "charge_correction_eV": 1.22, "nearest_atoms": ["Si 0.00 0.00 3.94", "N 0.00 0.00 5.73", "N -1.48 -0.85 3.54", "N 0.00 1.70 3.54", "N 1.47 -0.85 3.54", "N 0.00 0.00 1.19", "Si 1.43 2.49 2.97", "Si -1.44 -2.48 2.97", "Si -2.87 0.00 2.97", "Si -1.43 2.49 2.97", "Si 1.44 -2.48 2.97", "Si 2.87 0.00 2.97"], "next_states_found": [{"higher_by_eV": {"HSE06": 0.07}, "net_spin_μB": 0, "structure": "One N lies 0.43 Å outwards and 0.74 Å sideways from a site of N, with 1 N at 1.44 Å and 2 Si at 1.64 and 1.78 Å. From it, that site's other neighbours are 1 Si at 2.72 Å. One N lies 0.43 Å outwards and 0.74 Å sideways from a site of N, with 1 N at 1.44 Å and 2 Si at 1.64 and 1.78 Å."}, {"higher_by_eV": {"HSE06": 0.26}, "net_spin_μB": 0, "structure": "One N lies 0.84 Å beyond the sheet's outer plane of atoms, with 1 N at 1.53 Å and 2 Si at 1.79 Å."}]}, {"charge": -2, "method": "HSE06", "net_spin_μB": 1, "structure": "One Si lies 1.30 Å outwards from a site of Si, with 4 N at 1.66, 1.81, 1.83 and 1.85 Å. From it, that site's other neighbours are 1 N at 3.13 Å. One N lies 2.46 Å beyond the sheet's outer plane of atoms, in line with a site of Si along the normal, with 1 Si at 1.66 Å.", "largest_moments_μB": ["N 0.83", "Si 0.12"], "Bader_charges_e": ["Si +3.08", "N -1.53"], "one_electron_levels_in_the_gap_eV": {"HSE06": ["0.43: up, filled, 47% on N, 47% on W, 5% on Si", "0.53: up, filled, 90% on N, 9% on Si", "0.43: down, filled, 47% on N, 47% on W, 6% on Si", "1.02: down, filled, 89% on N, 11% on Si"], "r²SCAN+rVV10 with spin–orbit coupling": ["0.45 (×2): filled", "0.86: filled", "1.28: filled"]}, "charge_correction_eV": 5.2, "nearest_atoms": ["Si -0.02 -0.04 4.28", "N 0.06 0.11 5.93", "N -1.48 -0.91 3.57", "N 1.41 -0.92 3.57", "N -0.04 1.62 3.57", "N -0.04 -0.07 1.16", "Si -2.87 -0.08 3.00", "Si -1.46 -2.52 2.99", "Si 2.79 -0.08 3.00", "Si 1.38 -2.53 2.99", "Si 1.37 2.39 3.00", "Si -1.45 2.39 2.99"]}], "lowest_neutral_shapes_of_the_search": [{"method": "r²SCAN+rVV10, roughly, in the small cell", "above_the_lowest_eV": 0.0, "net_spin_μB": 1, "structure": "One N lies 1.23 Å beyond the sheet's outer plane of atoms, with 1 N at 1.51 Å and 1 Si at 1.84 Å."}, {"method": "r²SCAN+rVV10, roughly, in the small cell", "above_the_lowest_eV": 0.45, "net_spin_μB": 1, "structure": "One N lies 0.30 Å beyond the sheet's outer plane of atoms, with 1 N at 1.33 Å and 2 Si at 1.68 and 1.82 Å. Of the host's atoms, these have drawn apart: N–Si from 1.74 to 2.69 Å."}, {"method": "r²SCAN+rVV10, roughly, in the small cell", "above_the_lowest_eV": 0.82, "net_spin_μB": 1, "structure": "One Si lies 1.02 Å outwards from a site of Si, with 4 N at 1.67, 1.74 (×2) and 1.81 Å. From it, that site's other neighbours are 1 N at 2.85 Å. One N lies 2.11 Å outwards and 1.25 Å sideways from a site of Si, with 1 Si at 1.67 Å and 1 N at 1.69 Å."}, {"method": "r²SCAN+rVV10, roughly, in the small cell", "above_the_lowest_eV": 1.01, "net_spin_μB": 1, "structure": "One N lies 0.87 Å beyond the sheet's outer plane of atoms, with 1 N at 1.53 Å and 2 Si at 1.81 Å."}], "run_times": ["r²SCAN+rVV10 single point in our DFT code (112 atoms): 21 s on 4 vCPUs (AMD EPYC).", "r²SCAN+rVV10 rough relaxations of the search, up to eight in turn, in our DFT code, 19 runs (113 atoms): 91 to 11,935 s each on 4 vCPUs (AMD EPYC, Intel Xeon).", "relaxations with a learned potential, and not DFT (113 atoms): 15 s on one shared H100.", "relaxations with the learned potential PET-MAD, and not DFT (113 atoms): 279 s on 16 vCPUs (AMD EPYC).", "r²SCAN+rVV10 single point in our DFT code, 6 runs (252 to 253 atoms): 49 to 286 s each on 16 vCPUs (AMD EPYC).", "r²SCAN+rVV10 relaxation in our DFT code, 9 runs (253 atoms): 96 to 541 s each on 16 vCPUs (AMD EPYC, AMD EPYC 9755, Intel Xeon).", "HSE06 single point in our DFT code (252 atoms): 15 s on one H200.", "HSE06 relaxation in our DFT code, 14 runs (253 atoms): 15 to 226 s each on one H100.", "r²SCAN+rVV10 relaxation in our DFT code, in which at least one calculation stopped for want of memory (253 atoms): 4,318 s on 16 vCPUs (AMD EPYC 9755).", "r²SCAN+rVV10 relaxation in our DFT code (253 atoms): 119 s on one H100.", "HSE06 search for a lower electronic state in our DFT code, 5 runs (253 atoms): 51 to 148 s each on one H100.", "r²SCAN+rVV10 search for a lower electronic state in our DFT code, 5 runs (253 atoms): 304 to 860 s each on 16 vCPUs (AMD EPYC, Intel Xeon).", "screened hybrid single point in our DFT code (252 atoms): 31 s on one H200.", "screened hybrid single point with a search for a lower electronic state in our DFT code, 4 runs (253 atoms): 118 to 223 s each on one H100.", "rev-vdW-DF2 single point in our DFT code (252 atoms): 57 s on 16 vCPUs (AMD EPYC).", "rev-vdW-DF2 relaxation with a search for a lower electronic state in our DFT code, 4 runs (253 atoms): 332 to 1,085 s each on 16 vCPUs (AMD EPYC, Intel Xeon).", "r²SCAN+rVV10 spin–orbit single point in our DFT code (252 atoms): 18 s on one H200.", "r²SCAN+rVV10 spin–orbit single point with a search for a lower electronic state in our DFT code, 4 runs (253 atoms): 41 to 56 s each on one H100."]}